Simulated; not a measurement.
{"formula": "Y3ScO6", "space_group": "Cmc2_1", "property": "point defect", "of": {"defect": "N on O's site", "site": ["O", "4a", 0, 0.4825, 0.8346]}, "method": {"name": "r²SCAN supercell at one k-point, searched from several starting structures in PBEsol, relaxed in VASP, given its energies by single points in our DFT code, corrected for its size, and set against HSE06's band edges", "program": "VASP 6.6.1 for the supercells' structures, with our DFT code for their energies, our DFT code for the band edges and the permittivity, and pydefect 0.10.1 for the correction", "known_error": "Twenty-four acceptors' levels were 0.26 eV from measured ones on average, and mostly too deep; formation energies were 0.5 eV off for Schottky and Frenkel pairs, nearly all in halides, and a like calculation of neutral oxygen vacancies was 0.8 eV off. All those tests but the oxygen vacancies' had VASP's energies for the supercells, and not our DFT code's. The cells weren't relaxed again in our DFT code, which would usually change the energies only slightly. A capture's relaxation and emission peak are more sensitive to that."}, "notes": ["The remaining notes are on the crystal's structure and ground state.", "The gap in r²SCAN is typically 20 to 30% too narrow, by our tests."], "caution": "Some of these results are doubtful; see the notes after them.", "values": {"host_band_gap_eV": 5.39, "stable_charges": null, "transition_levels": [{"charges": "+3/+2", "above_valence_band_eV": null, "below_conduction_band_eV": null}, {"charges": "+2/+1", "above_valence_band_eV": null, "below_conduction_band_eV": null}, {"charges": "+1/0", "above_valence_band_eV": null, "below_conduction_band_eV": null}, {"charges": "0/-1", "above_valence_band_eV": 2.09, "below_conduction_band_eV": 3.3}], "formation_energy_with_fermi_level_at_valence_band_top_eV": {"+3": null, "+2": null, "+1": null, "0": 2.01, "-1": 4.1}, "formation_energy_with_fermi_level_in_mid_gap_eV": 1.41, "growth_for_these_energies": {"favours_the_defect": "most", "chemical_potentials_from_elements_at_0_K_eV": {"N": -1.03, "O": -4.21}, "in_equilibrium_with": ["the phases into which the crystal would decompose, in its place", "N₂ gas at 1000 K and 1 bar", "solid Sc₂O₃ from the Materials Project", "solid ScN from the Materials Project"]}, "unpaired_electrons": {"+3": null, "+2": null, "+1": null, "0": 1, "-1": 0}, "capture_of_a_carrier": {"charge_before": 0, "captures": "electron", "zero_phonon_line_eV": 3.3, "relaxation_energy_eV": 1.08, "mean_phonon_energy_meV": 59, "huang_rhys_factor": null, "classical_barrier_to_nonradiative_capture_eV": null, "emission_peak_if_radiative_eV": 2.23, "emission_width_at_300_K_eV": 0.66}}, "structure": {"cell": {"a": 8.909, "b": 10.938, "c": 5.533}, "sites": [["Y", "4a", 0, 0.1028, 0], ["Y", "8b", 0.1998, 0.3874, 0.053], ["Sc", "4a", 0, 0.3388, 0.57], ["O", "4a", 0, 0.2775, 0.2254], ["O", "4a", 0, 0.4825, 0.8346], ["O", "8b", 0.1557, 0.2477, 0.7494], ["O", "8b", 0.1608, 0.0147, 0.2743]], "relaxed_in": "r²SCAN", "starting_structure": "a calculated one from the Alexandria database"}, "ground_state": {"method": "r²SCAN", "program": "our DFT code", "energy_above_hull_meV_per_atom": 66, "magnetic_order": "none"}, "notes_on_the_results": {"notes": ["Charges from +3 to −1 were calculated, in a supercell of 80 atoms whose images lie 10.5 Å apart. There, at one mean-value k-point, away from Γ, VASP relaxed 18 defect structures with PBEsol, and then, with r²SCAN, the best at each charge that the defect held. A relaxation stops, often at its first step in the second functional, once it is predicted to gain under 4 meV more in the first or 8 meV in the second, and that gain is counted. One that runs out of steps may have up to 50 meV left. The size correction (after Kumagai and Oba) uses a static permittivity of 14.4 to 17.9 by axis. Of three sites it is on the one that is lowest at a charge of −1, by 0.68 and 0.74 eV in PBEsol. Its other charges were started only there, and on another site its levels may differ. Of the four sites that O has, only three were calculated.", "Aligned by the mean electrostatic potential, HSE06's valence-band top lies 0.73 eV below r²SCAN's, and its conduction-band bottom 0.36 eV above r²SCAN's, whose gap is 4.30 eV with the supercell's settings. Unless it is said below, a deep level stays put while those edges move, so its depth changes by that edge's shift.", "The formation energies and levels are from single points in our DFT code with r²SCAN, at the same k-point, on the structures that VASP relaxed: the perfect cell's and the defect's at charges of +3, +2, +1, 0 and −1. The elements' energies are our DFT code's too, as the chemical potentials are. The structures, the spins, the orbitals that decide which states count and the relaxation that follows a capture are VASP's. So are r²SCAN's own gap and band edges above, and the energy by which the perfect crystal traps a carrier, which therefore compares only roughly with the energies here.", "At a charge of −1, it has 2 Sc at 2.14 to 2.28 Å and 4 Y at 2.39 to 2.63 Å, where O had 2 Sc at 2.15 to 2.35 Å and 4 Y at 2.39 to 2.76 Å. At a charge of 0, with one unpaired electron and 65% of the atoms' spin on one N, it has 2 Sc at 2.27 Å, 4 Y at 2.47 to 2.72 Å and 2 O at 2.57 to 2.75 Å, where O had 2 Sc at 2.15 to 2.35 Å, 4 Y at 2.39 to 2.76 Å and 2 O at 2.69 to 2.79 Å. At a charge of +1, it has 1 O at 1.56 Å, 1 Sc at 2.23 Å and 2 Y at 2.63 Å, where O had 2 Sc at 2.15 to 2.35 Å and 4 Y at 2.39 to 2.76 Å (of which 2 Y are now 2.65 Å away and 1 Sc is now 2.40 Å away), and lies 0.4 Å off the site, and one O atom has moved 0.7 Å towards the defect's site. At a charge of +2, with one unpaired electron and 59% of the atoms' spin on one N, it has 1 O at 1.40 Å, 1 Sc at 2.28 Å and 2 Y at 2.83 Å, where O had 2 Sc at 2.15 to 2.35 Å and 4 Y at 2.39 to 2.76 Å (of which 2 Y are now 2.67 Å away and 1 Sc is now 2.46 Å away), and lies 0.3 Å off the site, and one O atom has moved 1.0 Å towards the defect's site. At a charge of +3, with two unpaired electrons and 57% of the atoms' spin on one N, it has 1 O at 1.30 Å, 1 Sc at 2.48 Å and 2 Y at 2.91 to 2.94 Å, where O had 2 Sc at 2.15 to 2.35 Å and 4 Y at 2.39 to 2.76 Å (of which 2 Y are now 2.69 Å away and 1 Sc is now 2.49 Å away), and lies 0.3 Å off the site, and one O atom has moved 1.1 Å towards the defect's site.", "These energies put the crystal 61 meV per atom above its competing phases of other formulas, so it is taken as level with them, which narrows the chemical potentials' range or fixes them.", "At a charge of 0 the defect can capture an electron from the conduction-band bottom, which frees 3.30 eV. The atoms then move, by 2.2 amu^½ Å in mass-weighted distance, and give 1.08 eV to phonons, so the emission peaks at 2.23 eV. Of that relaxation, 0.34 eV is the correction for the cell's size, mostly for the ions' polarisation beyond it. The motion and its forces are only those within the cell. By the forces that set off that motion, the phonons' mean energy is 59 meV. That makes the band 0.59 eV wide at half its height in the cold, and 0.66 eV at 300 K. The classical barrier to capture and the Huang–Rhys factor are too sensitive to the small forces that were left on the initial structure to be given. Any error in HSE06's gap passes into these energies. Stiff modes rule the phonons' mean energy, so a Huang–Rhys factor made from it would be a lower bound. The electron is taken from its band's edge, though by this method it first traps itself in this crystal, by 0.38 eV, which would lower the zero-phonon line by as much. In our tests in GaN, this method's emission peaks were 0.15 to 0.9 eV too low.", "N₂ and O₂ are taken as no richer than at 1000 K and 1 bar, and all else is at 0 K. With the Fermi level near enough to the valence-band top, or less than 1.29 eV below the conduction-band bottom, its energy is below zero, so it would form until it had pushed the Fermi level back. No growth is in equilibrium with so unstable a crystal. Its own atoms' chemical potentials are on average 0.06 eV higher than those that are used, and one element's may be many times that, which would shift the formation energies, but not the levels.", "By this method, the last hole at a charge of +3 is bound hardly more deeply, if at all, than one that traps itself in the perfect crystal, which gains 0.55 eV with its self-interaction avoided. So it may belong or pass to the host, and that charge may not be stable. Each charge's spin was chosen at a k-point that splits degenerate levels, and in PBEsol unless another came close there, so a higher one may be the true one. Only the nearest neighbours are listed, so longer bonds may be left out. HSE06 often makes so wide a gap too narrow, by a few tenths of an eV or, in the widest, by over 2 eV, so levels may lie further from one edge or both than is given, and one just inside the true gap may be missed. The edges' error also passes into the formation energies of charged states, and of those with a shallow or localised carrier.", "With two or more holes, this defect may have a lower structure than the search found, since the atoms around it can then bond or move in more ways than were tried. So the values that this is likeliest to change aren't given, and the others are for the structures that were found.", "The remaining notes are on the crystal's structure and ground state.", "The crystal lies 66 meV per atom above another structure of this formula, one built by analogy with a form of Ho₃ScO₆, in space group R-3."]}, "run_times": {"this_property": ["Our DFT code, r²SCAN single point (20 atoms, 36 k-points): 12 s on 4 vCPUs (AMD EPYC).", "Our DFT code, HSE06 single point with band energies (20 atoms, 36 k-points, bands at 3 k-points): 87 s on 16 vCPUs (AMD EPYC).", "Our DFT code, r²SCAN single point with band energies (20 atoms, 64 k-points, bands at 4 k-points): 14 s on 4 vCPUs (AMD EPYC).", "Our DFT code, r²SCAN DFPT Γ-point phonons, permittivity and Born charges with their ground state (20 atoms, 36 k-points, further k-points of its own for the field's response): 52 s on 16 vCPUs (AMD EPYC).", "pydefect, finite-size charge corrections, 21 runs: 2 to 3 s each on 4 vCPUs, summing to 45 s.", "Our DFT code, r²SCAN single point, 6 runs (80 atoms, 1 k-point): from 35 s to 98 s (spin-polarised) on 4 vCPUs (Intel Xeon), summing to 6.5 min.", "Its runs, timed or not, include those on the perfect crystal, and any on an element, but not those behind its hull of competing phases."]}}